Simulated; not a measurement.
{"formula": "TbBe13", "space_group": "Fm-3c", "property": "electric field gradients and quadrupole couplings", "method": {"name": "r²SCAN", "program": "our DFT code", "known_error": "In our tests on 74 crystals, 83 quadrupole couplings of various elements lay typically 10% from the measured ones, and within 25% four times in five, though small ones can be far off."}, "notes": ["The gradients are for atoms at rest. Vzz is the tensor's principal value of largest size. A coupling is the size of eQVzz/h, for the isotope's tabulated quadrupole moment Q (Stone, IAEA, INDC(NDS)-0833, 2021). A site's number counts its element's sites in the structure's order.", "In our tests on five metals of lanthanides with 4f in the core, each relaxed in both codes, our DFT code's and VASP's gradients at atoms other than the lanthanide and Pt differed by up to a quarter, and small ones and their asymmetries by more.", "Any hyperfine field from the 4f moments of Tb is left out.", "The remaining notes are on the crystal's structure and ground state.", "Tb is calculated as trivalent, with its 4f electrons held in the core, so their moment and levels are left out. Its PAW file is pslibrary's, regenerated with an added f projector that was set by agreement with VASP."], "structure": {"cell": {"a": 10.195}, "sites": [["Tb", "8a", 0.25, 0.25, 0.25], ["Be", "8b", 0, 0, 0], ["Be", "96i", 0, 0.1138, 0.1764]], "relaxed_in": "r²SCAN", "starting_structure": "a calculated one from the Materials Project"}, "values": {"sites": {"Tb": {"Vzz_1e21_V_per_m2": 0.0}, "Be1": {"Vzz_1e21_V_per_m2": 0.0}, "Be2": {"Vzz_1e21_V_per_m2": 0.14, "asymmetry": 0.56, "Vzz_axis": "towards a neighbouring Be", "isotope": "9Be", "quadrupole_coupling_size_MHz": 0.175, "highest_NQR_line_MHz": 0.092}}}, "ground_state": {"method": "r²SCAN", "program": "our DFT code", "energy_above_hull_meV_per_atom": 0, "magnetic_order_without_4f_moments": "none"}, "notes_on_the_results": {"notes": ["At Be2, a coarser mesh of k-points changes the gradient by 5%."]}, "run_times": {"this_property": ["Our DFT code, r²SCAN single point with electric field gradients, 2 runs (28 atoms): 7 s (7×7×7 k-mesh) and 7 s (6×6×6 k-mesh) on 4 vCPUs (AMD EPYC)."]}}